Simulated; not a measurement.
{"formula": "Y6AgIn", "space_group": "I4/mmm", "property": "Bader charges", "method": {"name": "r²SCAN, with Bader's analysis of the density", "program": "our DFT code", "known_error": "In our tests on over 100 crystals, our DFT code's and VASP's mean charges of an element differed by 0.01 e in the median, and by about 0.3 e at most, in perchlorates, where our DFT code's match a calculation with all the electrons."}, "notes": ["A Bader charge is not an oxidation state: in a salt it's usually smaller, and in an alloy it also counts how the atoms share the space.", "Our own script averages the atoms' charges, and gives any maximum of the density on a bond between two like atoms of a non-metal or metalloid to those atoms.", "Electrons between the atoms, as in an electride, count as an atom's unless the density has a maximum there."], "caution": "Some of these results are doubtful; see the notes after them.", "values": {"mean_charges_e": {"Y": null, "Ag": -1.57, "In": -1.94}, "mean_basin_volumes_Å3": {"Y": 25.9, "Ag": 33.3, "In": 38.7}, "electrons_outside_the_atoms_per_formula_unit": null}, "structure": {"cell": {"a": 5.324, "c": 16.573}, "sites": [["Y", "4e", 0, 0, 0.2518], ["Y", "8g", 0, 0.5, 0.109], ["Ag", "2a", 0, 0, 0], ["In", "2b", 0, 0, 0.5]], "relaxed_in": "r²SCAN", "starting_structure": "a calculated one from the Alexandria database"}, "ground_state": {"method": "r²SCAN", "program": "our DFT code", "energy_above_hull_meV_per_atom": 41, "magnetic_order": "antiferromagnetic"}, "notes_on_the_results": {"notes": ["The density has maxima away from the nuclei, whose 0.75 electrons per formula unit belong to no atom.", "Some are so faint that a small change of the density could remove them. Y has +0.71 e with them and about +0.58 without, so its charge is not settled.", "The basins leave out 3% of the cell, where the density is under 0.001 electrons per bohr³ or belongs to no atom.", "The remaining notes are on the crystal's structure and ground state.", "DFT often gives a metal weak moments that the real one lacks, so this one's may not be real."]}, "run_times": {"this_property": ["Our DFT code, r²SCAN single point with Bader charges (16 atoms, 196 k-points, spin-polarised): 66 s on 16 vCPUs (AMD EPYC)."]}}